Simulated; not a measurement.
{"formula": "YFeAl3", "space_group": "Pnma", "property": "magnetic ordering temperature, exchange couplings and magnons", "method": {"name": "r²SCAN linear response, with a classical Monte Carlo", "program": "The DFT code and UppASD 6.0.2"}, "notes": ["The spins are turned slightly, with all the electrons free to relax, and the energy is mapped on E = −Σ J e·e over pairs of unit vectors, so a positive J favours parallel spins.", "The response is on a k-mesh of 324 points, with 212 empty bands and a smearing of 0.1 eV.", "The Curie–Weiss temperature is much rougher than an ordering temperature, and can have the wrong sign where couplings compete.", "A coupling's neighbours are the number of such pairs that an atom of its first site has, on average.", "The remaining notes are on the crystal's structure and ground state.", "r²SCAN puts the magnetic metals Cr, Fe and Co too low in energy beside many of their compounds, so one that has been made can seem unstable, most of all where that element is among its competing phases.", "r²SCAN can give a metal moments that are too large, or that the real one lacks, and can choose the wrong order."], "caution": "Some of these results are doubtful; see the notes after them.", "structure": {"cell": {"a": 8.284, "b": 3.973, "c": 10.881}, "sites": [["Y", "4c", 0.1885, 0.25, 0.0089], ["Fe", "4c", 0.1248, 0.25, 0.3588], ["Al", "4c", 0.0494, 0.25, 0.5821], ["Al", "4c", 0.3484, 0.25, 0.7227], ["Al", "4c", 0.3957, 0.25, 0.2769]], "relaxed_in": "r²SCAN", "starting_structure": "a calculated one from the Alexandria database"}, "values": {"neel_temperature_K": 446, "mean_field_temperature_K": 617, "curie_weiss_temperature_K": 257, "model_keeps_the_order": true, "magnon_bandwidth_meV": 314, "fastest_magnon_speed_km_per_s": 40, "mean_spins_with_what_they_induce_μB": {"Fe": 1.84}, "chief_couplings": [{"pair": "Fe–Fe", "distance_Å": 3.97, "neighbours": 2, "spins": "parallel", "J_meV": 29.5}, {"pair": "Fe–Fe", "distance_Å": 4.2, "neighbours": 2, "spins": "opposed", "J_meV": -17.7}, {"pair": "Fe–Fe", "distance_Å": 4.77, "neighbours": 2, "spins": "parallel", "J_meV": 31.7}, {"pair": "Fe–Fe", "distance_Å": 6.21, "neighbours": 4, "spins": "parallel", "J_meV": -3.3}, {"pair": "Fe–Fe", "distance_Å": 7.02, "neighbours": 2, "spins": "opposed", "J_meV": 3.4}, {"pair": "Fe–Fe", "distance_Å": 8.28, "neighbours": 2, "spins": "parallel", "J_meV": 3.3}, {"pair": "Fe–Fe", "distance_Å": 8.33, "neighbours": 4, "spins": "opposed", "J_meV": -2.6}, {"pair": "Fe–Fe", "distance_Å": 8.33, "neighbours": 2, "spins": "opposed", "J_meV": -0.8}]}, "ground_state": {"method": "r²SCAN", "program": "dft", "energy_above_hull_meV_per_atom": 88, "magnetic_order": "antiferromagnetic"}, "notes_on_the_results": {"notes": ["In this calculation it is a metal.", "All of one atom's couplings add up to: Fe +159 meV. In such a sum each counts as positive where it favours this order. The model fades them out between 7 and 14 Å, and each sum is of the faded ones, though the chief couplings are given whole. In the model, parallel spins lie 46 meV per spin above this order, with the structure held.", "In the model this order is stable against every small turn, so no spiral, canting or other order lies lower.", "The magnons are from linear spin-wave theory without anisotropy. The higher magnons would be broadened by the electrons' spin flips."]}, "run_times": {"this_property": ["r²SCAN single point (20 atoms, 48 k-points, spin-polarised, light settings): 25 s on 4 vCPUs (AMD EPYC).", "r²SCAN single point with exchange couplings (20 atoms, 324 k-points, spin-polarised): 57 min on 16 vCPUs (AMD EPYC).", "UppASD, classical Heisenberg Monte Carlo temperature scan with the model's ground state and spin waves (4 spins and 244 couplings per cell, supercells of some thousands of spins): 33 s on 16 vCPUs (AMD EPYC).", "Together these used 15 vCPU-hours."]}}